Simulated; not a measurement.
{"material": "amorphous SiO₂/largely crystalline HfO₂ with an oxide layer of 75% Na and 25% In", "family": "dipole layers between amorphous silica and largely crystalline hafnia", "design": {"dopant": "In", "codopant": "Na", "share": 75}, "added_cations_1e14_per_cm2": {"In": 1.81, "Na": 5.44}, "method": "Learned potentials made this structure. NEP89 quenched the two films, and PET-MAD relaxed them, and then, with every mass set to 25 u, melted the middle of the stack at 5000 K, held it at 3200 K for 4.5 ps, cooled it to 1400 K in 9 ps and then to 100 K, and relaxed it. r²SCAN at 500 eV (PAW, Γ point, dipole correction) then relaxed it for up to 12 steps, towards 0.12 eV/Å. Atoms tagged 0 stayed where the potentials put them, and those tagged 2 moved as one body. The undoped stacks' and crystalline oxides' values were calculated beforehand in the DFT code, with the same PAW files. A threshold shift is the vacuum step of a blank, which is the same stack with a layer of HfO₂, less this stack's.", "check_against_measurements": "This method missed its check: for six elements, differences between mean shifts were 0.32 V off, where 0.25 was allowed and predicting no change gives 0.44. That supports a large change's direction, and not its size. The other quantities are unchecked. No measured shift was compared for In. No measured shift was compared for Na.", "limits": "There is no silicon channel, gate metal or fixed charge, and the layer was put at the interface by hand. The potentials have no explicit long-range electrostatics. PET-MAD's energies favour large dipoles more than r²SCAN's do, so it probably exaggerates differences between layers. The slab's free faces can set its gap. The melt's height is fixed by an assumed volume for each oxide, which the added thickness mostly repeats.", "note": "This is one small glass. Its step scatters from glass to glass by 0.6 to 1.2 V, depending on the layer, so only the mean of many is a prediction. A state's shares are as the DFT code divides it among the atoms, and another division would give other shares.", "zero_of_the_shifts": "The blank only adds HfO₂ to HfO₂, which should shift nothing, yet its vacuum step lies 0.26 ± 0.05 V from that of the stack with no layer, for an unknown cause. So the zero of these shifts is unsure by about that much, and those from the blank were mostly more negative than the measured ones.", "threshold_shift_of_all_cells_V": {"mean": -1.382, "standard_error": 0.087, "cells": 126, "mean_from_the_stack_with_no_layer": -1.115}, "r2SCAN": {"vacuum_step_hafnia_less_silica_eV": 0.421, "slab_gap_eV": 3.284, "highest_filled_state_shares": {"O": 0.95, "Si": 0.0, "Hf": 0.05, "Na": 0.0, "In": 0.0}, "lowest_empty_state_shares": {"O": 0.55, "Si": 0.03, "Hf": 0.11, "Na": 0.05, "In": 0.27}, "threshold_shift_V": -2.243, "largest_force_left_eV_per_angstrom": 0.233, "dopants": {"In": {"effective_coordination_number": 4.43, "oxygen_bond_angstrom": 2.094, "share_of_its_oxygens_on_Si": 0.44, "share_of_its_oxygens_on_Hf": 0.78}, "Na": {"effective_coordination_number": 3.65, "oxygen_bond_angstrom": 2.367, "share_of_its_oxygens_on_Si": 0.48, "share_of_its_oxygens_on_Hf": 0.62}}, "Si_O_Si_bridges": 44, "oxygens_on_one_Si": 8, "O_O_bonds": 0}, "structure_from_the_learned_potentials": {"cell_angstrom": [10.5, 10.5, 28.0], "elements": "O O Si O O O O O O Si Si Si Si O O Si O Si O O O Si Si O O Si O O Si O O O O Si O Si Si O O Si O O O O O O O O Si O O O Si O O O O Si Si Si Si O Si Si O O O O O Si O O Hf O O Hf O Hf Hf O O O Hf Hf O O Hf O Hf O Hf O O O Hf O Hf O O O O O Hf O O O O O O O O O O O O O O O O Hf O O Hf Hf O O O Hf O O Hf Hf O O O Hf O O Hf Hf O Hf Hf Hf Na O Na O O Na Na O In In O Na O Na", "tags": "11001001010010001110111011101010100111100110100101100101011000010011101021212121212121112222221211111221222211121111211111121122221122221221212211111111111111", "positions_angstrom": [[10.302, 1.74, 12.757], [5.889, 6.876, 10.431], [0.344, 5.976, 6.027], [9.718, 9.804, 5.216], [4.606, 2.054, 9.928], [4.152, 6.838, 7.714], [7.251, 0.693, 5.1], [1.083, 4.645, 17.479], [0.529, 8.757, 7.334], [7.423, 9.694, 11.064], [0.458, 9.596, 8.707], [3.5, 6.407, 6.287], [7.015, 5.691, 10.245], [6.832, 5.11, 6.577], [0.654, 3.058, 7.759], [5.507, 4.121, 6.446], [7.024, 10.201, 9.575], [9.887, 8.195, 11.023], [7.909, 5.848, 8.9], [6.113, 8.684, 7.72], [1.929, 2.268, 9.904], [5.029, 3.584, 9.543], [0.318, 8.425, 13.785], [4.323, 5.068, 5.83], [3.099, 0.219, 11.146], [3.095, 9.225, 10.535], [5.314, 6.909, 13.036], [5.189, 3.599, 7.954], [0.533, 2.074, 9.104], [5.562, 2.706, 5.574], [7.722, 5.49, 11.693], [8.28, 10.356, 7.303], [7.996, 2.938, 12.089], [6.818, 10.139, 7.987], [4.544, 0.043, 5.184], [3.223, 1.78, 10.741], [3.959, 4.172, 12.097], [6.007, 9.253, 11.829], [9.804, 9.252, 9.723], [5.759, 1.071, 5.737], [3.595, 9.379, 7.334], [0.014, 6.795, 10.675], [6.435, 4.17, 10.037], [9.48, 6.137, 6.957], [3.308, 2.637, 12.122], [8.721, 3.647, 7.308], [3.735, 7.748, 5.325], [1.804, 9.013, 9.58], [0.486, 8.895, 5.7], [9.777, 2.164, 10.145], [0.201, 8.981, 12.239], [1.92, 6.02, 6.505], [4.563, 8.34, 8.138], [8.184, 0.454, 11.725], [1.916, 9.595, 5.256], [3.953, 4.484, 10.437], [0.292, 7.362, 5.131], [5.263, 7.764, 11.701], [7.164, 4.227, 12.591], [8.717, 0.44, 5.832], [3.476, 9.358, 5.706], [0.119, 4.393, 5.548], [10.071, 3.192, 6.543], [9.144, 1.812, 11.702], [9.642, 1.796, 5.83], [0.574, 0.648, 8.33], [3.564, 8.114, 11.661], [4.396, 8.92, 9.61], [5.519, 4.024, 12.588], [8.234, 5.179, 7.444], [8.263, 8.317, 11.301], [5.866, 0.78, 7.333], [6.629, 5.868, 21.373], [10.255, 6.801, 16.45], [4.88, 6.982, 21.082], [9.131, 5.846, 15.052], [6.628, 4.495, 22.845], [5.994, 7.558, 16.519], [1.382, 3.205, 22.473], [4.997, 7.691, 18.285], [3.131, 4.496, 22.844], [6.54, 0.448, 19.238], [8.38, 8.455, 22.469], [3.958, 1.808, 16.372], [1.383, 9.71, 20.887], [10.195, 6.934, 13.7], [8.45, 4.716, 18.717], [10.045, 5.862, 19.223], [3.129, 5.868, 21.371], [3.13, 9.745, 22.845], [10.13, 0.622, 21.369], [10.13, 4.498, 22.846], [3.13, 2.055, 22.9], [6.63, 7.304, 22.898], [1.36, 9.958, 18.631], [1.382, 4.459, 20.889], [9.064, 8.71, 16.653], [10.328, 8.57, 18.254], [5.71, 2.214, 15.54], [8.337, 2.792, 18.394], [7.55, 4.615, 14.123], [8.378, 4.46, 20.89], [8.38, 3.204, 22.473], [8.868, 0.257, 16.789], [10.13, 2.056, 22.897], [3.129, 7.304, 22.896], [4.88, 1.733, 21.083], [10.13, 7.307, 22.897], [8.217, 4.876, 16.713], [3.488, 0.47, 14.776], [7.792, 7.404, 15.488], [8.378, 9.709, 20.885], [2.664, 2.905, 15.351], [10.278, 0.678, 19.258], [4.532, 10.388, 17.034], [1.862, 0.415, 16.943], [8.38, 6.984, 21.082], [2.953, 5.86, 19.15], [7.199, 8.837, 17.523], [4.688, 5.15, 18.542], [5.448, 5.576, 16.643], [6.652, 5.459, 19.185], [1.622, 4.505, 15.633], [6.63, 0.619, 21.373], [3.212, 0.124, 19.302], [4.191, 3.345, 17.851], [10.129, 9.748, 22.839], [1.381, 8.455, 22.469], [4.88, 9.706, 20.888], [1.382, 1.736, 21.082], [8.409, 0.871, 18.563], [1.065, 6.639, 18.022], [4.881, 4.457, 20.887], [6.631, 2.054, 22.899], [6.631, 9.746, 22.844], [4.881, 8.452, 22.472], [2.262, 8.358, 17.642], [8.38, 1.735, 21.082], [3.13, 0.619, 21.374], [2.913, 9.447, 15.883], [1.38, 6.984, 21.081], [5.033, 9.636, 18.788], [10.129, 5.87, 21.374], [4.881, 3.204, 22.471], [1.595, 6.449, 9.225], [4.582, 8.308, 15.323], [1.884, 3.249, 19.051], [2.964, 5.132, 12.892], [1.92, 8.475, 14.245], [0.373, 5.231, 12.307], [5.51, 10.489, 13.968], [10.463, 4.411, 14.582], [3.472, 6.91, 13.99], [6.529, 3.983, 15.868], [2.618, 6.161, 15.694], [9.673, 1.084, 14.85], [10.036, 9.307, 14.893], [1.908, 1.561, 13.582]]}, "structure_after_r2SCAN": {"cell_angstrom": [10.5, 10.5, 28.0], "elements": "O O Si O O O O O O Si Si Si Si O O Si O Si O O O Si Si O O Si O O Si O O O O Si O Si Si O O Si O O O O O O O O Si O O O Si O O O O Si Si Si Si O Si Si O O O O O Si O O Hf O O Hf O Hf Hf O O O Hf Hf O O Hf O Hf O Hf O O O Hf O Hf O O O O O Hf O O O O O O O O O O O O O O O O Hf O O Hf Hf O O O Hf O O Hf Hf O O O Hf O O Hf Hf O Hf Hf Hf Na O Na O O Na Na O In In O Na O Na", "tags": "11001001010010001110111011101010100111100110100101100101011000010011101021212121212121112222221211111221222211121111211111121122221122221221212211111111111111", "positions_angstrom": [[10.235, 1.737, 12.774], [5.844, 6.834, 10.44], [0.344, 5.976, 6.027], [9.718, 9.804, 5.216], [4.604, 2.036, 9.934], [4.152, 6.838, 7.714], [7.251, 0.693, 5.1], [0.814, 4.626, 17.469], [0.529, 8.757, 7.334], [7.38, 9.669, 11.048], [0.458, 9.596, 8.707], [3.5, 6.407, 6.287], [6.992, 5.669, 10.246], [6.832, 5.11, 6.577], [0.654, 3.058, 7.759], [5.507, 4.121, 6.446], [6.986, 10.224, 9.574], [9.834, 8.156, 10.977], [7.889, 5.835, 8.906], [6.113, 8.684, 7.72], [1.926, 2.246, 9.886], [5.024, 3.557, 9.526], [0.143, 8.334, 13.756], [4.323, 5.068, 5.83], [3.118, 0.219, 11.177], [3.102, 9.248, 10.516], [5.266, 6.9, 13.051], [5.189, 3.599, 7.954], [0.521, 2.072, 9.099], [5.562, 2.706, 5.574], [7.691, 5.437, 11.699], [8.28, 10.356, 7.303], [7.935, 2.902, 12.046], [6.818, 10.139, 7.987], [4.544, 0.043, 5.184], [3.211, 1.772, 10.733], [3.898, 4.185, 12.005], [5.97, 9.226, 11.817], [9.784, 9.22, 9.688], [5.759, 1.071, 5.737], [3.595, 9.379, 7.334], [-0.035, 6.749, 10.665], [6.42, 4.149, 10.031], [9.48, 6.137, 6.957], [3.249, 2.664, 12.092], [8.721, 3.647, 7.308], [3.735, 7.748, 5.325], [1.798, 9.061, 9.598], [0.486, 8.895, 5.7], [9.768, 2.158, 10.147], [0.092, 8.936, 12.222], [1.92, 6.02, 6.505], [4.563, 8.34, 8.138], [8.172, 0.404, 11.704], [1.916, 9.595, 5.256], [3.912, 4.471, 10.34], [0.292, 7.362, 5.131], [5.24, 7.738, 11.715], [7.077, 4.164, 12.573], [8.717, 0.44, 5.832], [3.476, 9.358, 5.706], [0.119, 4.393, 5.548], [10.071, 3.192, 6.543], [9.099, 1.775, 11.699], [9.642, 1.796, 5.83], [0.574, 0.648, 8.33], [3.53, 8.069, 11.594], [4.403, 8.957, 9.596], [5.438, 4.004, 12.511], [8.234, 5.179, 7.444], [8.199, 8.269, 11.214], [5.866, 0.78, 7.333], [6.197, 5.731, 21.341], [10.066, 6.745, 16.413], [4.448, 6.845, 21.05], [8.921, 5.794, 15.077], [6.196, 4.358, 22.813], [5.79, 7.518, 16.463], [0.95, 3.068, 22.441], [4.691, 7.554, 18.184], [2.699, 4.358, 22.812], [6.074, 0.287, 19.2], [7.948, 8.318, 22.436], [3.647, 1.78, 16.348], [0.951, 9.573, 20.854], [9.887, 6.909, 13.642], [8.023, 4.506, 18.731], [9.607, 5.695, 19.188], [2.697, 5.731, 21.338], [2.698, 9.608, 22.813], [9.698, 0.485, 21.337], [9.698, 4.361, 22.813], [2.698, 1.918, 22.867], [6.198, 7.167, 22.866], [0.947, 9.893, 18.598], [0.95, 4.322, 20.857], [8.836, 8.649, 16.591], [9.978, 8.445, 18.274], [5.381, 2.172, 15.481], [7.789, 2.593, 18.298], [7.386, 4.516, 14.12], [7.946, 4.323, 20.858], [7.948, 3.067, 22.44], [8.614, 0.17, 16.714], [9.698, 1.919, 22.865], [2.697, 7.167, 22.863], [4.448, 1.596, 21.05], [9.698, 7.17, 22.864], [7.99, 4.812, 16.722], [3.188, 0.388, 14.772], [7.585, 7.376, 15.431], [7.946, 9.572, 20.853], [2.242, 2.753, 15.345], [9.822, 0.556, 19.217], [4.158, 10.368, 17.043], [1.431, 0.294, 16.867], [7.948, 6.847, 21.049], [2.569, 5.813, 19.121], [6.966, 8.808, 17.477], [4.334, 5.242, 18.389], [5.265, 5.537, 16.527], [6.248, 5.331, 19.137], [1.381, 4.46, 15.638], [6.198, 0.482, 21.34], [2.789, 0.051, 19.262], [3.833, 3.401, 17.712], [9.697, 9.611, 22.806], [0.949, 8.318, 22.437], [4.448, 9.569, 20.856], [0.95, 1.599, 21.05], [7.96, 0.657, 18.482], [0.691, 6.547, 18.159], [4.449, 4.32, 20.855], [6.199, 1.917, 22.866], [6.199, 9.608, 22.812], [4.448, 8.315, 22.439], [1.935, 8.292, 17.658], [7.948, 1.598, 21.049], [2.698, 0.482, 21.341], [2.594, 9.382, 15.886], [0.948, 6.847, 21.048], [4.564, 9.516, 18.786], [9.697, 5.733, 21.341], [4.449, 3.066, 22.439], [2.115, 6.255, 10.454], [4.373, 8.316, 15.308], [1.677, 3.25, 19.027], [2.903, 5.247, 12.634], [1.746, 8.3, 14.213], [-0.312, 5.1, 12.224], [5.328, 10.471, 14.208], [10.257, 4.403, 14.531], [3.391, 6.872, 13.967], [6.337, 3.873, 15.87], [2.606, 5.932, 15.564], [9.903, 1.063, 15.061], [9.934, 9.247, 14.888], [1.809, 1.537, 13.461]]}, "run_times": ["melt and quench of 2 cells with the learned potential PET-MAD, 64 runs (158 atoms): 2,750 to 7,012 s each on 4 vCPUs (AMD EPYC, Intel Xeon).", "r²SCAN relaxation, 126 runs (158 atoms): 117 to 786 s each on 16 vCPUs (AMD EPYC, Intel Xeon).", "HSE06 single point, 4 runs (158 atoms): 365 to 646 s each on 16 vCPUs (AMD EPYC)."]}